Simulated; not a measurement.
{"formula": "Cu2HgGeSe2S2", "space_group": "C2", "property": "point defect", "of": {"defect": "Sb on Ge's site"}, "method": {"name": "HSE06 supercell at one k-point, with the atoms held where r²SCAN left them after a search in PBEsol, and corrected for its size", "program": "VASP 6.6.1, with our DFT code for the band gap and the permittivities, and pydefect 0.10.1 for the correction", "known_error": "Twenty donors' levels were 0.13 eV from measured ones on average, but the eight deeper than 0.1 eV were 0.3 off and the worst 1.2; those tests had no host whose gap r²SCAN closes."}, "notes": ["Only the nearest neighbours are listed, so longer bonds may be left out.", "The remaining notes are on the crystal's structure and ground state.", "The ground state's two gaps alone don't show whether spin–orbit coupling has inverted the bands.", "r²SCAN puts Cu's and Ag's filled d levels too high, so such a compound's gap is typically 0.6 to 1.1 eV too narrow, and can close."], "caution": "Some of these results are doubtful; see the notes after them.", "structure": {"cell": {"a": 12.11, "b": 5.64, "c": 5.656, "beta": 117.1}, "sites": [["Cu", "4c", 0.2505, 0, 0.2803], ["Hg", "2a", 0, 0.5024, 0], ["Ge", "2b", 0, 0.0176, 0.5], ["Se", "4c", 0.1398, 0.7805, 0.8652], ["S", "4c", 0.1323, 0.234, 0.4036]], "relaxed_in": "r²SCAN", "starting_structure": "a calculated one from the Open Quantum Materials Database"}, "values": {"host_band_gap_eV": 0.76, "stable_charges": [1, 0], "further_charges_may_be_stable": true, "transition_levels": [{"charges": "+1/0", "above_valence_band_eV": null, "below_conduction_band_eV": null}]}, "ground_state": {"method": "r²SCAN", "program": "our DFT code", "energy_above_hull_meV_per_atom": 19, "magnetic_order": "none"}, "notes_on_the_results": {"notes": ["Charges from +1 to −1 were calculated, in a supercell of 48 atoms whose images lie 10.4 Å apart. There, at one mean-value k-point, away from Γ, VASP relaxed eleven defect structures with PBEsol, and then, with r²SCAN, the best at each charge that the defect held. A relaxation stops, often at its first step in the second functional, once it is predicted to gain under 4 meV more in the first or 8 meV in the second, and that gain is counted. One that runs out of steps may have up to 50 meV left. The size correction (after Kumagai and Oba) uses a static permittivity of 13.8 to 16.2 by axis, from our DFT code's perturbation theory with r²SCAN. That functional gives this crystal a direct gap of only 0.06 eV, so the permittivity is a rough one, from a coarse k-mesh that avoids the points of high symmetry.", "VASP then ran HSE06 on three of the defect's structures and on the perfect cell, with the atoms held. Those are the states that were stable in r²SCAN or might become so, and the hybrid hasn't tested any other charge. The valence-band top is the perfect cell's highest level, moved by r²SCAN's step from its k-point to the true top, and the gap of 0.8 eV is HSE06's by our DFT code. Spin–orbit coupling is left out, and may narrow that gap by up to a few tenths of an eV.", "As the Fermi level rises through the gap, the defect's charge goes from +1 to 0. (+1/0) isn't settled: at a charge of 0, not every starting structure settled in the search for a distortion that traps its electron. It isn't known whether the defect can turn negative.", "Counting from the valence-band top, the study from r²SCAN's energies, in the same gap, has (+1/0) at 0.75 eV.", "At a charge of +1, it has 2 S at 2.45 Å and 2 Se at 2.58 Å, where Ge had 2 S at 2.27 Å and 2 Se at 2.39 Å.", "These further numbers aren't settled. By HSE06's own states, at +1, 0 and −1, (+1/0) lies 0.11 eV inside the conduction band."]}, "run_times": {"this_property": ["Our DFT code, r²SCAN single point (8 atoms, 60 k-points): 12 s on 4 vCPUs (AMD EPYC).", "Our DFT code, HSE06 single point with band energies, 2 runs (8 atoms, 5×5×5 k-mesh): 2.3 min (bands at 1 k-point) and 3.5 min (bands at 5 k-points) on 16 vCPUs (AMD EPYC).", "Our DFT code, HSE06 single point (8 atoms, 5×5×5 k-mesh): 1.7 min on 16 vCPUs (AMD EPYC).", "Our DFT code, r²SCAN single point with band energies (8 atoms, 5×5×5 k-mesh, bands at 4 k-points): 12 s on 4 vCPUs (AMD EPYC).", "Our DFT code, r²SCAN DFPT permittivity and Born charges with their ground state (8 atoms, 48 k-points): 2.6 min on 16 vCPUs (AMD EPYC).", "Our DFT code, r²SCAN DFPT Γ-point phonons with their ground state (8 atoms, 48 k-points): 14 min on 16 vCPUs (AMD EPYC).", "pydefect, finite-size charge corrections, 12 runs: 2 to 3 s each on 4 vCPUs (AMD EPYC), summing to 25 s.", "Its runs, timed or not, include those on the perfect crystal, and the semilocal search for the defect's structures."]}}